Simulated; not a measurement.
{"material": "I4/mcm Cr₅B₃(112) on Fm-3m CoSi₂(111)", "family": "joints between two conductors", "design": {"substrate": "CoSi2", "film": "Cr5B3", "fit": 1}, "method": "One abrupt interface between two stoichiometric slabs in vacuum, at 0 K, with the film strained to the substrate. Indices are on the axes of each space group's standard setting. Each crystal was relaxed beforehand in r²SCAN+rVV10 in VASP. The learned potential PET-MAD ranked its faces and endings, and with D3 chose the arrangement, and but for magnetic metals and some other magnets set the film's thinning and inner displacements and each slab's far face, which DFT holds as they are. r²SCAN+rVV10 in our DFT code (PAW, 480 eV, dipole correction) relaxed up to 6 Å on each side of the interface, and the same atoms of each slab alone, for up to three pairs of endings. The values are those of the pair with the highest work of separation less the cost of its two cuts, which is the potential's less what the bare slabs gain in DFT.", "check_against_measurements": {"summary": "The works were compared with published values for 30 pairs. The 6 pairs of solid elements, whose values rest on estimated surface energies, were 0.27 J/m² off (root mean square), but the 24 of a metal on a carbide, nitride or boride, mostly measured as liquid drops and then raised by 28% (the median by which the solid metals' calculated surface energies exceed their liquids' measured surface tensions), were 1.3 J/m² too high on average, and their differences hardly beat predicting none (1.15 against 1.26 J/m²). The work functions of 41 faces, nearly all of elements, were 0.31 eV off, and 0.11 eV too low on average. Works between other compounds, and the distance, are unchecked. About a fifth of the library was added after this comparison: most of its magnets, ordered alloys and semimetals, every crystal of over 24 atoms, and those with Pr, Nd or a noble gas.", "properties": {"work of separation": {"bar": "missed, with an error in a change of 1.18 J/m², against a bar of 0.45 and 1.44 for predicting no change", "least_change_taken_as_resolved": "1.45 J/m²"}, "contact potential": {"bar": "missed, with an error in a change of 0.41 eV, against a bar of 0.30 and 0.82 for predicting no change", "least_change_taken_as_resolved": "0.45 eV"}}}, "warnings": ["Nothing tests how far the two crystals would react in time, or whether this interface could be grown. Other faces, endings or oxygen contents can give very different values."], "substrate": {"formula": "CoSi2", "space_group": "Fm-3m", "lattice_lengths_A": [5.308, 5.308, 5.308], "face": "(111)", "cells_in_the_ending": 1, "outer_planes_before_relaxing": "Si, Co at 0.8 Å, Si at 1.5 Å", "on_the_relaxed_bare_face": "each element's outermost atom lies at a depth of 0.0 Å for Si and 0.6 Å for Co", "bare_work_function_eV": 5.23}, "film": {"formula": "Cr5B3", "space_group": "I4/mcm", "lattice_lengths_A": [5.404, 5.404, 9.836], "face": "(112)", "cells_in_the_ending": 1, "outer_planes_before_relaxing": "Cr₂, Cr₃ at 0.6 Å, B at 0.8 Å, CrB₄ at 1.5 Å", "on_the_relaxed_bare_face": "each element's outermost atom lies at a depth of 0.0 Å for Cr and 0.4 Å for B", "note": "The lattice lengths are the unstrained crystal's, and the bare levels the strained film's.", "bare_work_function_eV": 3.9}, "fit": "1 cell of Cr₅B₃(112) on 4 of CoSi₂(111), with [11-1] along [1-21], in 48.8 Å² and 112 atoms; the film is strained by +4.4% and −1.8% in the plane and −0.2% along its normal", "values": {"work_of_separation_J_per_m2": 5.01, "shortest_distance_across_A": 2.07, "contact_potential_eV": -1.33}, "standard_errors": {}, "definitions": {"work_of_separation_J_per_m2": "The energy to part the interface into two relaxed slabs, with the film still strained.", "shortest_distance_across_A": "The shortest distance between an atom of the substrate and one of the film.", "contact_potential_eV": "The film's work function less the substrate's, on the bare faces that join."}, "search": ["the learned potential PET-MAD, with D3's dispersion, relaxed 48 placings of 3 pairs of endings, and has a work of separation of 5.03 J/m² for this one", "CoSi₂ ends, before relaxing and in one cell of its face, in Si, Co at 0.8 Å, Si at 1.5 Å", "Cr₅B₃ ends, before relaxing and in one cell of its face, in Cr₂, Cr₃ at 0.6 Å, B at 0.8 Å, CrB₄ at 1.5 Å"], "other_endings": ["in the same DFT with Cr₅B₃ ending in Cr₂B, Cr at 0.4 Å, Cr₂ at 0.8 Å, Cr₃ at 1.3 Å, which ranks 0.31 J/m² behind: contact potential −0.27 eV and work of separation 4.67 J/m², with a bare work function of 4.96 eV for Cr₅B₃ and B–Si nearest across (its joined cell's furthest atom, of Si, moved 0.72 Å)", "in the same DFT with Cr₅B₃ ending in CrB₄, Cr at 0.3 Å, Cr₂B at 1.0 Å, Cr at 1.3 Å, which ranks 1.44 J/m² behind: contact potential −0.01 eV and work of separation 3.54 J/m², with a bare work function of 5.22 eV for Cr₅B₃ and B–Si nearest across (its joined cell's furthest atom, of Si, moved 0.62 Å)"], "bonding": "shortest distance across 2.07 Å (B–Si, the film's atom first); contacts within 1.17 times their covalent radii and 0.7 Å of both atoms' shortest: B–Si 6.1 per nm² at 2.07–2.18 Å, Cr–Si 32.8 per nm² at 2.40–2.87 Å, Cr–Co 20.5 per nm² at 2.41–2.76 Å", "structure": {"cell_A": [[0.0, 6.501, 0.0], [-7.507, 0.0, 0.0], [0.0, 0.0, 35.84]], "symbols": "Si Co Si Si Co Si Si Co Si Si Co Si Si Co Si Si Co Si Si Co Si Si Co Si Si Co Si Si Co Si Si Co Si Si Co Si Si Co Si Si Co Si Si Co Si Si Co Si Cr Cr Cr B Cr B B B B Cr B Cr Cr Cr Cr Cr Cr Cr Cr B Cr B B B B Cr B Cr Cr Cr Cr Cr Cr Cr Cr B Cr B B B B Cr B Cr Cr Cr Cr Cr Cr Cr Cr B Cr B B B B Cr B Cr Cr Cr Cr Cr", "substrate_atoms": 48, "positions_from_the_learned_potential_A": [[-3.76, 2.17, 6.53], [-3.76, 6.5, 7.15], [-1.88, 1.08, 7.93], [-3.76, 0.0, 9.45], [-1.88, 1.08, 10.22], [-3.76, 2.17, 10.99], [-1.88, 1.09, 12.51], [-3.76, 2.19, 13.27], [-3.75, 0.01, 14.01], [-3.75, 2.13, 15.52], [-3.75, 6.49, 16.28], [-1.83, 1.22, 17.26], [-5.64, 5.42, 6.53], [-5.63, 3.25, 7.15], [-3.76, 4.33, 7.93], [-5.63, 3.25, 9.45], [-3.76, 4.33, 10.22], [-5.63, 5.42, 10.99], [-3.76, 4.35, 12.52], [-5.65, 5.42, 13.28], [-5.65, 3.24, 14.03], [-5.65, 5.46, 15.51], [-5.69, 3.27, 16.32], [-3.76, 4.23, 16.91], [-0.01, 2.17, 6.53], [-0.0, 6.5, 7.15], [-5.63, 1.08, 7.93], [-0.0, 0.0, 9.45], [-5.64, 1.08, 10.22], [-0.0, 2.17, 10.99], [-5.63, 1.09, 12.51], [-0.0, 2.13, 13.29], [-0.0, 6.5, 14.11], [-0.0, 2.1, 15.55], [-0.0, 6.49, 16.53], [-5.68, 1.22, 17.25], [-1.88, 5.42, 6.53], [-1.88, 3.25, 7.15], [-0.0, 4.33, 7.93], [-1.88, 3.25, 9.45], [-0.01, 4.33, 10.22], [-1.88, 5.42, 10.99], [-0.0, 4.31, 12.52], [-1.86, 5.42, 13.28], [-1.86, 3.25, 14.03], [-1.85, 5.46, 15.51], [-1.82, 3.27, 16.32], [-0.0, 4.02, 17.56], [-0.0, 0.84, 29.31], [-1.23, 4.81, 29.23], [-6.28, 4.81, 29.23], [-0.01, 3.09, 29.24], [-3.76, 1.57, 28.38], [-5.57, 0.22, 28.48], [-1.95, 0.22, 28.48], [-4.61, 3.57, 28.61], [-2.91, 3.57, 28.62], [-3.76, 5.54, 28.32], [-0.0, 4.04, 27.77], [-6.16, 2.33, 27.82], [-1.36, 2.33, 27.82], [-0.0, 6.41, 27.45], [-1.88, 4.76, 27.07], [-5.63, 4.76, 27.07], [-3.76, 3.19, 26.63], [-5.04, 0.65, 26.39], [-2.47, 0.65, 26.39], [-3.76, 5.38, 26.23], [-0.0, 3.94, 25.66], [-1.87, 2.71, 25.58], [-5.64, 2.71, 25.58], [-0.9, 5.95, 25.53], [-6.62, 5.95, 25.53], [-0.0, 1.46, 25.4], [-3.76, 6.5, 24.82], [-2.47, 4.74, 24.66], [-5.04, 4.74, 24.66], [-3.76, 2.2, 24.46], [-5.63, 0.65, 24.04], [-1.88, 0.65, 24.04], [-0.01, 5.6, 23.62], [-1.29, 3.06, 23.42], [-6.23, 3.06, 23.42], [-0.0, 1.3, 23.25], [-3.76, 6.34, 22.67], [-5.64, 5.1, 22.54], [-1.88, 5.1, 22.54], [-4.65, 1.85, 22.54], [-2.86, 1.85, 22.54], [-3.76, 3.86, 22.43], [-0.0, 2.41, 21.83], [-6.23, 0.63, 21.65], [-1.28, 0.63, 21.65], [-0.0, 4.63, 21.43], [-1.87, 3.06, 21.05], [-5.64, 3.07, 21.05], [-3.76, 1.47, 20.63], [-5.07, 5.48, 20.41], [-2.44, 5.48, 20.41], [-3.76, 3.71, 20.31], [-0.0, 2.22, 19.76], [-1.84, 1.01, 19.52], [-5.67, 1.01, 19.51], [-0.89, 4.25, 19.51], [-6.62, 4.24, 19.51], [-0.0, 6.24, 19.29], [-3.76, 4.79, 18.89], [-2.49, 3.05, 18.76], [-5.03, 3.05, 18.76], [-3.76, 0.45, 18.62], [-5.6, 5.44, 17.98], [-1.91, 5.44, 17.97]], "relaxed_positions_A": [[-3.76, 2.17, 6.53], [-3.76, 6.5, 7.15], [-1.88, 1.08, 7.93], [-3.76, 0.0, 9.45], [-1.88, 1.08, 10.22], [-3.76, 2.17, 10.99], [-1.89, 1.11, 12.52], [-3.76, 2.2, 13.28], [-3.76, 0.02, 14.03], [-3.76, 2.16, 15.52], [-3.76, 6.51, 16.33], [-1.9, 1.25, 17.22], [-5.64, 5.42, 6.53], [-5.63, 3.25, 7.15], [-3.76, 4.33, 7.93], [-5.63, 3.25, 9.45], [-3.76, 4.33, 10.22], [-5.63, 5.42, 10.99], [-3.76, 4.37, 12.53], [-5.65, 5.46, 13.29], [-5.65, 3.28, 14.05], [-5.66, 5.49, 15.53], [-5.72, 3.32, 16.37], [-3.76, 4.24, 16.95], [-0.01, 2.17, 6.53], [-0.0, 6.5, 7.15], [-5.63, 1.08, 7.93], [-0.0, 0.0, 9.45], [-5.64, 1.08, 10.22], [-0.0, 2.17, 10.99], [-5.63, 1.11, 12.52], [-0.0, 2.16, 13.3], [-0.0, 6.52, 14.12], [-0.0, 2.13, 15.57], [-0.0, 6.51, 16.6], [-5.61, 1.25, 17.22], [-1.88, 5.42, 6.53], [-1.88, 3.25, 7.15], [-0.0, 4.33, 7.93], [-1.88, 3.25, 9.45], [-0.01, 4.33, 10.22], [-1.88, 5.42, 10.99], [-0.0, 4.34, 12.52], [-1.86, 5.46, 13.29], [-1.86, 3.28, 14.05], [-1.85, 5.49, 15.53], [-1.8, 3.32, 16.37], [-0.0, 4.06, 17.59], [-0.0, 0.83, 29.38], [-1.23, 4.8, 29.3], [-6.28, 4.8, 29.3], [-0.0, 3.08, 29.31], [-3.76, 1.56, 28.45], [-5.57, 0.21, 28.55], [-1.95, 0.21, 28.55], [-4.61, 3.56, 28.69], [-2.91, 3.56, 28.69], [-3.76, 5.53, 28.39], [-0.0, 4.03, 27.84], [-6.16, 2.32, 27.89], [-1.36, 2.32, 27.89], [-0.0, 6.4, 27.52], [-1.88, 4.75, 27.15], [-5.63, 4.75, 27.15], [-3.76, 3.18, 26.7], [-5.04, 0.64, 26.46], [-2.47, 0.64, 26.46], [-3.76, 5.37, 26.3], [-0.0, 3.93, 25.74], [-1.87, 2.7, 25.65], [-5.64, 2.7, 25.65], [-0.9, 5.93, 25.61], [-6.62, 5.93, 25.61], [-0.0, 1.45, 25.47], [-3.76, 6.49, 24.89], [-2.47, 4.73, 24.73], [-5.04, 4.73, 24.73], [-3.76, 2.19, 24.53], [-5.63, 0.64, 24.11], [-1.88, 0.64, 24.11], [-0.01, 5.59, 23.69], [-1.29, 3.05, 23.49], [-6.22, 3.05, 23.49], [-0.0, 1.29, 23.32], [-3.76, 6.35, 22.73], [-5.63, 5.12, 22.61], [-1.88, 5.12, 22.61], [-4.65, 1.86, 22.62], [-2.86, 1.86, 22.62], [-3.76, 3.88, 22.48], [-0.0, 2.43, 21.91], [-6.23, 0.67, 21.72], [-1.29, 0.67, 21.72], [-0.0, 4.66, 21.49], [-1.87, 3.1, 21.13], [-5.64, 3.1, 21.13], [-3.76, 1.51, 20.71], [-5.06, 5.48, 20.49], [-2.45, 5.48, 20.49], [-3.76, 3.72, 20.34], [-0.0, 2.25, 19.83], [-1.82, 1.03, 19.54], [-5.69, 1.03, 19.54], [-0.89, 4.28, 19.57], [-6.62, 4.28, 19.57], [-0.0, 6.25, 19.35], [-3.76, 4.82, 18.94], [-2.43, 3.08, 18.83], [-5.08, 3.08, 18.83], [-3.76, 0.48, 18.7], [-5.6, 5.49, 18.03], [-1.91, 5.49, 18.03]], "largest_force_eV_per_A": 0.068}, "run_times": ["structure search with the learned potential PET-MAD and D3 (112 atoms): 373 s on 16 vCPUs (AMD EPYC).", "r²SCAN+rVV10 relaxation of a slab in our DFT code, 7 runs (48 to 112 atoms): 46 to 403 s each on 16 vCPUs (AMD EPYC, Intel Xeon).", "r²SCAN+rVV10 single point of a slab in our DFT code, 7 runs (48 to 112 atoms): 44 to 172 s each on 16 vCPUs (AMD EPYC, Intel Xeon)."]}